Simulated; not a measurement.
{"formula": "La4Bi2O9", "space_group": "P1", "property": "large polarons", "method": {"name": "r²SCAN, by Fröhlich's model and Feynman's solution of it, from the band masses, the Born charges and the vibrations at Γ", "program": "dft", "known_error": "In our tests on six simple semiconductors and halides, the electrons' coupling lay within 20% of the value that follows from measurements in five (listed by Devreese, arXiv:cond-mat/0004497) and was half of it in CuCl (whose measured phonon we took from memory), and holes, edges of d or f bands and compounds of Pb, Bi or Po weren't tested."}, "notes": ["Spin–orbit coupling is left out. Where an edge is made of the levels of Bi, other than s levels, it can change that carrier's mass severalfold, and the other values change with the mass.", "Masses are in electron masses, at the polar phonons' energy from each band edge, and α is the Fröhlich coupling. The model leaves out short-range forces, which can trap a carrier whatever its α.", "Here k is in the reciprocal vectors of the cell that is given.", "The remaining notes are on the crystal's structure and ground state.", "With spin–orbit coupling a gap in r²SCAN is usually too narrow, so it needn't be nearer the real one than the gap without."], "caution": "Some of these results are doubtful; see the notes after them.", "values": {"electron_frohlich_coupling": 3.87, "electron_polaron_binding_meV": 225, "electron_polaron_mass_m_e": 4.3, "hole_frohlich_coupling": 7.09, "hole_polaron_binding_meV": null, "hole_polaron_mass_m_e": null, "mean_longitudinal_polar_phonon_meV": 55}, "structure": {"cell": {"a": 5.815, "b": 5.842, "c": 9.325, "alpha": 108.78, "beta": 93.94, "gamma": 92.45}, "sites": [["La", "1a", 0, 0, 0], ["La", "1a", 0.0092, 0.3597, 0.723], ["La", "1a", 0.0465, 0.6783, 0.3611], ["La", "1a", 0.5638, 0.4941, 0.0176], ["Bi", "1a", 0.4609, 0.8434, 0.7441], ["Bi", "1a", 0.6219, 0.0811, 0.3179], ["O", "1a", 0.1668, 0.598, 0.5796], ["O", "1a", 0.2702, 0.1703, 0.8591], ["O", "1a", 0.2928, 0.7077, 0.9003], ["O", "1a", 0.3832, 0.7468, 0.2599], ["O", "1a", 0.7608, 0.6578, 0.844], ["O", "1a", 0.7666, 0.1747, 0.8648], ["O", "1a", 0.8241, 0.8332, 0.1748], ["O", "1a", 0.837, 0.3302, 0.2028], ["O", "1a", 0.8519, 0.0498, 0.4926]], "relaxed_in": "r²SCAN", "starting_structure": "a calculated one from the Materials Project"}, "ground_state": {"method": "r²SCAN", "program": "dft", "energy_above_hull_meV_per_atom": 96, "magnetic_order": "none"}, "notes_on_the_results": {"notes": ["ε∞ is 4.08 and ε₀ is 17.9, and 1/ε∞ − 1/ε₀, as a mean over directions, is 0.187. The longitudinal polar modes that screen most lie between 31 and 73 meV.", "Electrons, at a point near k = (0.01, −0.45, 0.63): the conductivity mass is 1.5, and α uses ⟨√m⟩² = 1.6. Summed over the polar modes, α is 3.87, and with a mean phonon of 55 meV the length √(ħ/2mω) is 6.5 Å. The polaron is bound by 225 meV, and its mass is 4.3. With the band's anisotropy, the coupling is taken to add to the polaron's mass as α = 4.33 would in a round band. By direction and band, the masses run from about 1.0 to 4.5 or more, so one mass stands for them only roughly.", "Holes, at the zone-boundary point k = (0.5, −0.5, 0.5): the conductivity mass is 3.8, and α uses ⟨√m⟩² = 5.5. Summed over the polar modes, α is 7.09, and with a mean phonon of 55 meV the length √(ħ/2mω) is 3.6 Å. The polaron is bound by 452 meV, and its mass is 450. With the band's anisotropy, the coupling is taken to add to the polaron's mass as α = 10.11 would in a round band. By direction and band, the masses run from about 1.6 to 52 or more, so one mass stands for them only roughly. The polaron's binding and mass count as no value, since so strongly coupled a carrier may well trap itself and hop, which a large polaron's model doesn't describe.", "The remaining notes are on the crystal's structure and ground state.", "The crystal's relaxation moved far from the starting structure.", "Without spin–orbit coupling, a wide gap in r²SCAN of an oxide of Bi is typically within about 10% of the measured edge of absorption."]}, "run_times": {"this_property": ["r²SCAN DFPT Γ-point phonons, permittivity and Born charges with their ground state (15 atoms, 36 k-points, further k-points of its own for the field's response): 65 s on 16 vCPUs (AMD EPYC).", "r²SCAN single point with band energies, 2 runs (15 atoms, 36 k-points): 39 s (bands at 189 k-points) and 52 s (bands at 393 k-points) on 16 vCPUs (AMD EPYC).", "r²SCAN single point with band energies (15 atoms, 36 k-points, bands at 1 k-point): 18 s on 4 vCPUs (AMD EPYC).", "Together these used 43 vCPU-minutes."]}}